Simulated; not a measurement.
{"formula": "Mn2Pt2O7", "space_group": "Fd-3m", "property": "plasma frequency and Fermi velocity", "method": {"name": "r²SCAN+U (U = 1.7 eV on Mn)", "program": "The DFT code and BoltzTraP2 26.3.1", "known_error": "In our tests on 28 metals, its plasma frequencies missed the measured ones by 13% in the median and were mostly too high, most of all in the magnets Fe and FeSn, at 1.7 and 2.6 times the measured."}, "notes": ["BoltzTraP2 interpolated the bands from 45 irreducible k-points. The sums over the Fermi surface are at 300 K, without spin–orbit coupling. The plasma frequency is Drude's, unscreened. All electrons are taken to have one mean free path λ, which isn't calculated. Correlations that make electrons heavier are left out.", "These figures depend on the U, and this method can leave a real Mott insulator metallic.", "These are the figures of the magnetic order that is given, and can change much with that order.", "The remaining notes are on the crystal's structure and ground state.", "r²SCAN+U can choose the wrong magnetic order, or give one to a crystal that really has none."], "caution": "The crystal's structure or ground state is in some doubt; see the notes after the results.", "values": {"plasma_frequency_eV": 1.59, "rms_fermi_velocity_1e5_m_per_s": 1.97, "resistivity_times_mean_free_path_1e-16_ohm_m2": 41.5, "spin_polarisation_of_current_percent": 100}, "structure": {"origin_choice": 2, "cell": {"a": 9.798}, "sites": [["Mn", "16c", 0, 0, 0], ["Pt", "16d", 0.5, 0.5, 0.5], ["O", "8a", 0.125, 0.125, 0.125], ["O", "48f", 0.4038, 0.125, 0.125]], "relaxed_in": "r²SCAN+U (U = 1.7 eV on Mn)", "starting_structure": "a calculated one from the Alexandria database"}, "ground_state": {"method": "r²SCAN+U", "program": "dft", "energy_above_hull_meV_per_atom": 58, "magnetic_order": "ferromagnetic"}, "notes_on_the_results": {"notes": ["The mean plasma frequency is 1.59 eV for the majority spin and 0.00 eV for the minority spin, which add in squares. In these sums the two spins have 0.27 and 0.00 states per eV and atom. With one relaxation time, the current's spin polarisation is 100%, in favour of the majority spin.", "The remaining notes are on the crystal's structure and ground state.", "The Mn ions lie on a symmetry axis and, by a rough count from the net moment, may have their d level partly filled, and no run started from a Jahn–Teller distortion that alternates from ion to ion. So r²SCAN+U could have missed a gap that needs such a distortion, or an order of the orbitals or charges.", "The crystal comes out as a metal with its U, which suits insulators: a U favours moments, and an order of charges or orbitals that would open a gap can be missed."]}, "run_times": {"this_property": ["r²SCAN+U single point with band energies, 3 runs (22 atoms, 8×8×8 k-mesh, spin-polarised): from 16 s (bands at 20 k-points) to 65 s (bands at 320 k-points) on 16 vCPUs (AMD EPYC), summing to 1.7 min.", "BoltzTraP2, band interpolation and Boltzmann transport, 2 runs (22 atoms): 5 s (9 bands, 20 irreducible k-points) and 5 s (10 bands, 45 irreducible k-points) on 4 vCPUs (AMD EPYC).", "Together these used 27 vCPU-minutes."]}}